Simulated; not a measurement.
{"formula": "Tl2NbI4Br2", "space_group": "C2/m", "property": "relaxed structure and formation energy", "method": {"name": "r²SCAN+rVV10", "program": "our DFT code"}, "notes": ["A learned potential took the relaxation's first steps, and DFT finished it. No distortion of lower symmetry was looked for, except any that an order of spins or orbitals brings, so the crystal may be unstable against one.", "The values with spin–orbit coupling rest on a further run, with no atom moved and the spins started along c. All the others leave it out. In our tests on six compounds, our DFT code and VASP differed by 0.01 eV per atom on average in the coupling's effect on the formation energy.", "The hull is built from a list of measured and predicted phases of these elements, in the same method. Most of those were relaxed by a learned potential and then loosely by DFT, which in a few left the potential's cell as it was.", "In our tests the cohesive energies of 22 transition metals missed by 0.4 eV per atom on average, and a compound carries its elements' errors in proportion.", "Without spin–orbit coupling, which lowers free atoms of Tl, Pb, Bi and Po, the cohesive energy is too high.", "Our list of phases has no other structure of this formula, so none was compared.", "Its gap is called direct or indirect in the zone of the magnetic cell, which is twice as large as the crystal's primitive cell and folds its bands.", "Without a U, the gap in r²SCAN+rVV10 of a compound with moments on an open d shell can be several times too narrow.", "r²SCAN+rVV10 can choose the wrong magnetic order, or give one to a crystal that really has none."], "values": {"formation_energy_eV_per_atom": -0.78, "energy_above_hull_meV_per_atom": 5, "cohesive_energy_eV_per_atom": 3.03, "band_gap_eV": 0.41, "gap_is_direct": false, "least_direct_gap_eV": 0.63, "density_g_per_cm3": 6.1, "volume_Å3_per_atom": 35.33, "magnetic_order": "antiferromagnetic", "kind_of_order_is_decided_in_this_method": true, "net_moment_μB_per_formula_unit": 0.0, "formation_energy_with_spin_orbit_eV_per_atom": -0.733, "band_gap_with_spin_orbit_eV": 0.4, "dimensions_of_bonding": 3, "is_polar": false, "nearest_neighbours_Å": {"Nb–Br": 2.51, "Nb–I": 2.82, "Tl–Br": 3.51}, "neighbours": {"Tl": "3 Br (1 at 3.51 and 2 at 4.05 Å) and 8 I (4 at 3.63, 2 at 3.87 and 2 at 3.94 Å) [1 more Br at 4.62 Å]", "Nb": "2 Br at 2.51 Å (180° apart) and 4 I at 2.82 Å [NbBr₂I₄ octahedron]", "I": "1 Nb at 2.82 Å and 2 Tl at 3.63 Å", "Br": "1 Nb at 2.51 Å and 3 Tl (1 at 3.51 and 2 at 4.05 Å)"}, "lowest_mixture_of_other_formulas": [{"formula": "NbI2Br2", "space_group": "Immm", "share_of_atoms": 0.556, "formation_energy_eV_per_atom": -0.835, "structure_is_from": "OQMD"}, {"formula": "TlI", "space_group": "Cmcm", "share_of_atoms": 0.444, "formation_energy_eV_per_atom": -0.724, "structure_is_from": "the Materials Project"}], "energy_above_that_mixture_meV_per_atom": 5}, "structure": {"cell": {"a": 12.568, "b": 8.081, "c": 8.125, "beta": 129.58}, "sites": [["Tl", "4i", 0.251, 0, 0.7326], ["Nb", "2a", 0, 0, 0], ["I", "8j", 0.0349, 0.2459, 0.7913], ["Br", "4i", 0.2553, 0, 0.3051]], "relaxed_in": "r²SCAN+rVV10", "before_relaxation": {"source": "a calculated one from the Alexandria database", "space_group": "C2/m", "cell": {"a": 13.191, "b": 8.221, "c": 8.178, "beta": 127.82}, "sites": [["Tl", "4i", 0.2515, 0, 0.7611], ["Nb", "2a", 0, 0, 0], ["I", "8j", 0.0433, 0.2434, 0.8026], ["Br", "4i", 0.238, 0, 0.3074]]}}, "notes_on_the_results": {"notes": ["Through its 8 I and 3 Br, Tl shares faces with 4 Tl and 3 Nb, edges with 2 Tl and 1 Nb, and corners with 10 Tl. Through its 4 I and 2 Br, Nb shares faces with 6 Tl, and edges with 2 Tl.", "The formation energy is relative to hcp Tl, bcc Nb, solid I₂ and solid Br₂.", "Spin–orbit coupling changes the gap by at most a third, and on average narrows the direct gaps by under a third of the least one, so the bands are taken not to be inverted by it."], "on_the_method": {"known_error": "On compounds with a large volume per atom in our tests, it missed measured formation enthalpies by 0.06 eV per atom and volumes by 1.7% on average. Its competing phases and elements may have used any of our builds. Put on one zero, their energies agreed within 0.13 meV per atom in nine of ten, but about one magnetic run in fifty ended in another state."}}, "run_times": {"relaxation_and_ground_state": ["The learned potential PET-MAD, first guess at the structure, which DFT may not use (9 atoms): 11 s on 4 vCPUs (Intel Xeon).", "Our DFT code, r²SCAN+rVV10 single point, 6 runs (9 atoms): from 9 s (36 k-points, light settings) to 18 s (48 k-points, spin-polarised, light settings) on 4 vCPUs (Intel Xeon), summing to 84 s.", "Our DFT code, r²SCAN+rVV10 single point, 11 runs (spin-polarised): from 4 s (18 atoms, 18 k-points, light settings) to 20 s (9 atoms, 128 k-points) on 16 vCPUs, summing to 2.2 min.", "Our DFT code, r²SCAN+rVV10 relaxation, 5 runs (spin-polarised): from 8 s (9 atoms, 128 k-points, 2 steps) to 37 s (18 atoms, 64 k-points, 3 steps) on 16 vCPUs, summing to 1.8 min.", "Our DFT code, r²SCAN+rVV10 single point with band energies, 4 runs (18 atoms, spin-polarised): from 16 s (64 k-points, bands at 15 k-points) to 2.3 min (64 k-points, bands at 144 k-points) on 16 vCPUs, summing to 4.6 min.", "Our DFT code, r²SCAN+rVV10+SOC single point with band energies, 2 runs (18 atoms, 24 k-points): 77 s (bands at 14 k-points) and 77 s (with a search for the band edges over many further k-points) on 16 vCPUs (Intel Xeon).", "Together these used 3.1 vCPU-hours."]}}